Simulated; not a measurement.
{"formula": "CaMn(SeO4)2", "space_group": "I-4m2", "property": "infrared spectrum", "method": {"name": "r²SCAN+U (U = 1.7 eV on Mn), from the harmonic vibrations at Γ and the Born charges, with those charges from Berry phases, and with the electronic permittivity in HSE06", "program": "dft", "known_error": "In our tests of r²SCAN on 200 measured infrared and Raman lines of 41 crystals, half of the frequencies were within 1.6% and nine in ten within 7%, soft ones worst, but no intensity was compared with a measurement; none of those tests was on a magnet."}, "notes": ["By symmetry, the optical modes are 4A1 + 2B1, seen in Raman spectra alone; 7B2 + 9E, seen in both Raman and infrared spectra; and 2A2, seen in neither.", "Only a few kinds of bond are examined in naming a mode's motion, so it may also stretch others.", "The magnetic order has less symmetry than the atoms, and the modes are averaged over its domains, so any splitting that it causes is left out.", "The lines are at their harmonic, transverse frequencies. Stability away from Γ wasn't calculated. Intensities are areas, averaged over directions and for a mole of the formula as it's written. A relative one has the largest as 100, and is null where symmetry forbids the line. Brackets give the direction of the field that is absorbed. Only the main shares of the kinetic energy are given.", "The remaining notes are on the crystal's structure and ground state.", "In our tests on oxides of divalent Mn or Ni, the gap in r²SCAN with a U was mostly too narrow, by up to 1.8 eV.", "r²SCAN+U can choose the wrong magnetic order, or give one to a crystal that really has none."], "caution": "Some of these results are doubtful; see the notes after them.", "values": {"infrared_active_lines": 16, "strongest_line_cm-1": 833, "its_intensity_km_per_mol": 1926, "total_intensity_km_per_mol": 5777, "highest_polar_longitudinal_frequency_cm-1": 964, "lines": [{"frequency_cm-1": 56, "symmetry": "A2", "relative_intensity": null, "raman_active": false, "kinetic_energy": "O 100%", "motion": "turns SeO₄ groups"}, {"frequency_cm-1": 91, "symmetry": "E (⊥ c)", "relative_intensity": 6, "raman_active": true, "kinetic_energy": "O 72%, Mn 23%", "motion": "turns SeO₄ groups"}, {"frequency_cm-1": 112, "symmetry": "E (⊥ c)", "relative_intensity": 3, "raman_active": true, "kinetic_energy": "Mn 37%, Se 37%, O 20%"}, {"frequency_cm-1": 130, "symmetry": "B2 (∥ c)", "relative_intensity": 5, "raman_active": true, "kinetic_energy": "Mn 54%, Se 22%"}, {"frequency_cm-1": 144, "symmetry": "E (⊥ c)", "relative_intensity": 15, "raman_active": true, "kinetic_energy": "O 44%, Mn 23%, Se 23%"}, {"frequency_cm-1": 172, "symmetry": "B2 (∥ c)", "relative_intensity": 17, "raman_active": true, "kinetic_energy": "O 37%, Se 32%, Mn 29%", "motion": "shifts SeO₄ groups"}, {"frequency_cm-1": 177, "symmetry": "A2", "relative_intensity": null, "raman_active": false, "kinetic_energy": "O 100%", "motion": "turns SeO₄ groups"}, {"frequency_cm-1": 232, "symmetry": "E (⊥ c)", "relative_intensity": 6, "raman_active": true, "kinetic_energy": "O 51%, Ca 37%"}, {"frequency_cm-1": 244, "symmetry": "B1", "relative_intensity": null, "raman_active": true, "kinetic_energy": "O 100%", "motion": "bends SeO₄ groups"}, {"frequency_cm-1": 264, "symmetry": "E (⊥ c)", "relative_intensity": 9, "raman_active": true, "kinetic_energy": "O 64%, Ca 33%", "motion": "turns SeO₄ groups"}, {"frequency_cm-1": 285, "symmetry": "B2 (∥ c)", "relative_intensity": 23, "raman_active": true, "kinetic_energy": "Ca 74%, O 17%"}, {"frequency_cm-1": 326, "symmetry": "B1", "relative_intensity": null, "raman_active": true, "kinetic_energy": "O 100%", "motion": "bends SeO₄ groups"}, {"frequency_cm-1": 344, "symmetry": "E (⊥ c)", "relative_intensity": 23, "raman_active": true, "kinetic_energy": "O 74%, Se 25%", "motion": "bends SeO₄ groups"}, {"frequency_cm-1": 378, "symmetry": "A1", "relative_intensity": null, "raman_active": true, "kinetic_energy": "O 100%", "motion": "bends SeO₄ groups"}, {"frequency_cm-1": 417, "symmetry": "E (⊥ c)", "relative_intensity": 0, "raman_active": true, "kinetic_energy": "O 81%, Se 15%", "motion": "bends SeO₄ groups"}, {"frequency_cm-1": 433, "symmetry": "A1", "relative_intensity": null, "raman_active": true, "kinetic_energy": "O 100%", "motion": "bends SeO₄ groups"}, {"frequency_cm-1": 444, "symmetry": "B2 (∥ c)", "relative_intensity": 14, "raman_active": true, "kinetic_energy": "O 67%, Se 29%", "motion": "bends SeO₄ groups"}, {"frequency_cm-1": 486, "symmetry": "B2 (∥ c)", "relative_intensity": 0, "raman_active": true, "kinetic_energy": "O 74%, Se 25%", "motion": "bends SeO₄ groups"}, {"frequency_cm-1": 833, "symmetry": "E (⊥ c)", "relative_intensity": 100, "raman_active": true, "kinetic_energy": "O 78%, Se 21%", "motion": "stretches Se–O antisymmetrically"}, {"frequency_cm-1": 834, "symmetry": "A1", "relative_intensity": null, "raman_active": true, "kinetic_energy": "O 100%", "motion": "stretches Se–O symmetrically"}, {"frequency_cm-1": 857, "symmetry": "B2 (∥ c)", "relative_intensity": 25, "raman_active": true, "kinetic_energy": "O 78%, Se 21%", "motion": "stretches Se–O antisymmetrically"}, {"frequency_cm-1": 876, "symmetry": "E (⊥ c)", "relative_intensity": 22, "raman_active": true, "kinetic_energy": "O 81%, Se 19%", "motion": "stretches Se–O antisymmetrically"}, {"frequency_cm-1": 892, "symmetry": "A1", "relative_intensity": null, "raman_active": true, "kinetic_energy": "O 100%", "motion": "stretches Se–O symmetrically"}, {"frequency_cm-1": 912, "symmetry": "B2 (∥ c)", "relative_intensity": 31, "raman_active": true, "kinetic_energy": "O 80%, Se 20%", "motion": "stretches Se–O antisymmetrically"}]}, "structure": {"cell": {"a": 7.098, "c": 6.198}, "sites": [["Ca", "2a", 0, 0, 0], ["Mn", "2c", 0, 0.5, 0.25], ["Se", "2b", 0, 0, 0.5], ["Se", "2d", 0, 0.5, 0.75], ["O", "8i", 0.1825, 0, 0.6647], ["O", "8i", 0.3224, 0, 0.0802]], "relaxed_in": "r²SCAN+U (U = 1.7 eV on Mn)", "starting_structure": "a calculated one from the Alexandria database"}, "ground_state": {"method": "r²SCAN+U", "program": "dft", "energy_above_hull_meV_per_atom": 65, "magnetic_order": "antiferromagnetic"}, "notes_on_the_results": {"notes": ["Those differ slightly, which adds to the error of any difference between the runs, and can by itself fail a check.", "The field's k-mesh was a little too coarse. So HSE06's response is corrected by half of the change that PBEsol+U shows from that mesh to a converged one, since HSE06's electronic permittivity changed by about that share in our tests. Uncorrected, the mean electronic permittivity is 2.96. In our tests HSE06's electronic permittivity was 5% below the measured one in MnO, and 7 to 25% below PBEsol+U's in four oxides.", "The Born charges, as means over directions and each element's atoms, are 2.64 for Ca, 2.80 for Mn, 3.42 for Se and −1.54 for O. A line's dipole needn't follow from the mean Born charges, since their principal values run from −2.37 to −0.92 for O."]}, "run_times": {"this_property": ["r²SCAN+U finite-difference Γ-point phonons with their ground state (24 atoms, 32 k-points, spin-polarised): 2.6 min on 16 vCPUs (AMD EPYC).", "r²SCAN+U single point with Berry-phase polarisation (24 atoms, 48 k-points, spin-polarised): 15 s on 4 vCPUs (Intel Xeon).", "r²SCAN+U single point with Berry-phase polarisation, 20 runs (24 atoms, 48 k-points, spin-polarised): 14 to 27 s each on 16 vCPUs, summing to 6.3 min.", "HSE06 single point (24 atoms, 8 k-points, spin-polarised): 20 s on 16 vCPUs (AMD EPYC).", "HSE06 DFPT permittivity and Born charges with their ground state (24 atoms, 8 k-points, spin-polarised): 13 min on 16 vCPUs (AMD EPYC).", "PBEsol+U single point (24 atoms, 32 k-points, spin-polarised): 16 s on 4 vCPUs (AMD EPYC).", "PBEsol+U single point (24 atoms, 120 k-points, spin-polarised): 13 s on 16 vCPUs (AMD EPYC).", "PBEsol+U single point with band energies, 2 runs (24 atoms, 120 k-points, spin-polarised): 18 s (bands at 14 k-points) and 30 s (bands at 57 k-points) on 16 vCPUs (AMD EPYC).", "PBEsol+U DFPT permittivity and Born charges with their ground state (24 atoms, 8 k-points, spin-polarised): 45 s on 16 vCPUs (AMD EPYC).", "PBEsol+U DFPT permittivity and Born charges with their ground state (24 atoms, 32 k-points, further k-points of its own for the field's response, spin-polarised): 27 s on 16 vCPUs (AMD EPYC).", "Together these used 6.4 vCPU-hours."]}}